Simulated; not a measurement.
{"formula": "CaPtGa", "space_group": "Pnma", "property": "surface energy and work function", "of": {"face": "(1 0 0)", "termination": "Ca, with Ga at 1.06 Å beneath it as cut"}, "method": {"name": "r²SCAN on a slab", "program": "dft", "known_error": "In our r²SCAN tests, work functions were 0.2 eV too low on average and up to 0.7 (37 faces of 16 crystals), and five elements' mean surface energies within 21% of measurement; compounds' are untested."}, "notes": ["The surface stress is rough: in our test on one face of a metal, it went from 0.8 to 1.9 N/m with the mesh and the thickness.", "The cut parts a slightly buckled plane of atoms, and a face that ends in the whole plane can have very different values.", "The cut breaks 17.9 Ca–Ga (3.11 to 3.18 Å), 11.9 Ca–Pt (3.17 Å), 9.0 Ca–Ca (3.60 to 3.67 Å) and 6.0 Pt–Ga (2.63 Å) bonds per nm², for the two new faces together.", "The slab is bare and stoichiometric. A learned potential (PET-OMat) chose its cut and starting positions, from which r²SCAN relaxed it. A reconstruction may have been missed, and no other thickness was tried.", "The values leave out spin–orbit coupling."], "structure": {"cell": {"a": 7.094, "b": 4.423, "c": 7.572}, "sites": [["Ca", "4c", 0.0133, 0.25, 0.1872], ["Pt", "4c", 0.2939, 0.25, 0.8945], ["Ga", "4c", 0.1629, 0.25, 0.575]], "relaxed_in": "r²SCAN", "starting_structure": "a measured one from the Crystallography Open Database", "slab": {"atoms": 24, "thickness_A": 14.2, "surface_cell": {"a": 4.42, "b": 7.57, "gamma": 90.0}}}, "values": {"surface_energy_J_per_m2": 1.07, "work_function_eV": 2.48, "tensile_surface_stress_averaged_over_directions_N_per_m": 1.5, "outer_atoms_move_out_from_slab_middle_A": {"Ca": -0.14}}, "ground_state": {"method": "r²SCAN", "program": "dft", "energy_above_hull_meV_per_atom": 0, "magnetic_order": "none"}, "run_times": {"this_property": ["The learned potential PET-OMat, first guess at the structure, which DFT may not use (12 atoms): 15 s on 4 vCPUs (AMD EPYC).", "The learned potential PET-OMat, screening and relaxations of candidate slabs, 3 runs (at most 112 atoms): from 60 s (1 face) to 5.3 min (14 faces) on 16 vCPUs (AMD EPYC), summing to 7.4 min.", "r²SCAN relaxation in a fixed cell (24 atoms, 36 k-points, cell with vacuum, 5 steps): 4 s on one H100 GPU.", "r²SCAN single point, 6 runs: from 19 s (12 atoms, 936 k-points) to 52 s (24 atoms, 104 k-points, cell with vacuum) on 16 vCPUs (AMD EPYC), summing to 3.3 min.", "r²SCAN relaxation in a fixed cell, 2 runs (24 atoms, cell with vacuum, 4 steps): 24 s (45 k-points) and 43 s (54 k-points) on 16 vCPUs (AMD EPYC).", "Together these used 3.2 vCPU-hours and 4 s of an H100.", "These runs were for 3 cuts of its faces together."]}}